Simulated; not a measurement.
{"formula": "Na2LaAcSe4", "space_group": "P2/m", "property": "spin–orbit splittings at the band edges", "method": {"name": "r²SCAN with spin–orbit coupling", "program": "dft", "known_error": "In our tests on 11 semiconductors with no atom heavier than tellurium, r²SCAN's split-off energies were typically 5% under the measured ones (in Carrier and Wei, arXiv:cond-mat/0403409), while its gaps are usually too narrow, and its spin splittings have had only one test against measurement (Sakano et al., arXiv:1205.3005)."}, "notes": ["The bands, and so the gap, were made self-consistent with spin–orbit coupling, with no atom moved.", "The crystal has an inversion, which with time reversal keeps every level twofold, so no band's spins are split.", "Coordinates of k are in the reciprocal axes of the conventional cell.", "The remaining notes are on the crystal's structure and ground state.", "The gap in r²SCAN+rVV10 is typically 20 to 30% too narrow, by our tests."], "structure": {"cell": {"a": 7.322, "b": 4.418, "c": 7.657, "beta": 110.42}, "sites": [["Na", "1a", 0, 0, 0], ["Na", "1f", 0, 0.5, 0.5], ["La", "1e", 0.5, 0.5, 0], ["Ac", "1g", 0.5, 0, 0.5], ["Se", "2m", 0.2565, 0, 0.7586], ["Se", "2n", 0.2524, 0.5, 0.2438]], "relaxed_in": "r²SCAN+rVV10", "starting_structure": "a calculated one from the Alexandria database"}, "values": {"r²SCAN_gap_without_the_coupling_eV": 2.55, "r²SCAN_gap_with_the_coupling_eV": 2.47, "valence_top_at": "Γ", "conduction_bottom_at": "zone-boundary point k = (0.5, 0.5, −0.5)", "valence_spin_splitting_meV": 0, "valence_spin_splitting_coefficient_α_eV_Å": 0, "conduction_spin_splitting_meV": 0, "conduction_spin_splitting_coefficient_α_eV_Å": 0}, "ground_state": {"method": "r²SCAN+rVV10", "program": "dft", "energy_above_hull_meV_per_atom": 3, "magnetic_order": "none"}, "notes_on_the_results": {"notes": ["Without the coupling, neither edge is a threefold level that lies clear of the other bands, so no split-off energy is given."]}, "run_times": {"this_property": ["r²SCAN single point, 2 runs (8 atoms): 15 s (50 k-points) and 34 s (168 k-points) on 4 vCPUs (Intel Xeon).", "r²SCAN single point with band energies, 2 runs (8 atoms, 50 k-points): 23 s (bands at 30 k-points) and 42 s (bands at 109 k-points) on 4 vCPUs (Intel Xeon).", "r²SCAN+SOC single point with band energies (8 atoms, 50 k-points, with a search for the band edges over many further k-points): 4.4 min on 16 vCPUs (Intel Xeon).", "Together these used 79 vCPU-minutes."]}}